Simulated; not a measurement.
{"formula": "Gd3NiAlS7", "space_group": "P6_3", "property": "infrared spectrum", "method": {"name": "r²SCAN, from the harmonic vibrations at Γ and the Born charges, with those charges from Berry phases, and with the electronic permittivity in HSE06", "program": "dft", "known_error": "In our tests of r²SCAN on 200 measured infrared and Raman lines of 41 crystals, half of the frequencies were within 1.6% and nine in ten within 7%, soft ones worst, but no intensity was compared with a measurement; none of those tests was on a magnet."}, "notes": ["By symmetry, the optical modes are 12E2, seen in Raman spectra alone; 11A + 11E1, seen in both Raman and infrared spectra; and 12B, seen in neither.", "Only a few kinds of bond are examined in naming a mode's motion, so it may also stretch others.", "The magnetic order has less symmetry than the atoms, and the modes are averaged over its domains, so any splitting that it causes is left out.", "The lines are at their harmonic, transverse frequencies. Stability away from Γ wasn't calculated. Intensities are areas, averaged over directions and for a mole of the formula as it's written. A relative one has the largest as 100, and is null where symmetry forbids the line. Brackets give the direction of the field that is absorbed. Only the main shares of the kinetic energy are given.", "The remaining notes are on the crystal's structure and ground state.", "r²SCAN can choose the wrong magnetic order, or give one to a crystal that really has none."], "caution": "Some of these results are doubtful; see the notes after them.", "structure": {"cell": {"a": 9.657, "c": 6.162}, "sites": [["Gd", "6c", 0.1553, 0.3765, 0], ["Ni", "2a", 0, 0, 0.3317], ["Al", "2b", "1/3", "2/3", 0.4248], ["S", "2b", "1/3", "2/3", 0.7862], ["S", "6c", 0.0912, 0.5686, 0.274], ["S", "6c", 0.0988, 0.2296, 0.5916]], "relaxed_in": "r²SCAN", "starting_structure": "a calculated one from the Open Quantum Materials Database"}, "values": {"infrared_active_lines": 22, "strongest_line_cm-1": 211, "its_intensity_km_per_mol": 869, "total_intensity_km_per_mol": 5434, "highest_polar_longitudinal_frequency_cm-1": 499, "lines": [{"frequency_cm-1": 46, "symmetry": "A (∥ c)", "relative_intensity": 0, "raman_active": true, "kinetic_energy": "Gd 89%"}, {"frequency_cm-1": 70, "symmetry": "E2", "relative_intensity": null, "raman_active": true, "kinetic_energy": "Gd 88%"}, {"frequency_cm-1": 71, "symmetry": "B", "relative_intensity": null, "raman_active": false, "kinetic_energy": "Gd 95%"}, {"frequency_cm-1": 79, "symmetry": "E1 (⊥ c)", "relative_intensity": 0, "raman_active": true, "kinetic_energy": "Gd 92%"}, {"frequency_cm-1": 88, "symmetry": "E2", "relative_intensity": null, "raman_active": true, "kinetic_energy": "Gd 90%"}, {"frequency_cm-1": 92, "symmetry": "B", "relative_intensity": null, "raman_active": false, "kinetic_energy": "Gd 81%"}, {"frequency_cm-1": 96, "symmetry": "E1 (⊥ c)", "relative_intensity": 8, "raman_active": true, "kinetic_energy": "Gd 77%"}, {"frequency_cm-1": 96, "symmetry": "A (∥ c)", "relative_intensity": 3, "raman_active": true, "kinetic_energy": "Ni 63%, S 23%"}, {"frequency_cm-1": 98, "symmetry": "E2", "relative_intensity": null, "raman_active": true, "kinetic_energy": "Gd 86%"}, {"frequency_cm-1": 122, "symmetry": "E1 (⊥ c)", "relative_intensity": 8, "raman_active": true, "kinetic_energy": "Ni 38%, S 37%, Gd 20%"}, {"frequency_cm-1": 127, "symmetry": "B", "relative_intensity": null, "raman_active": false, "kinetic_energy": "Gd 94%"}, {"frequency_cm-1": 141, "symmetry": "E2", "relative_intensity": null, "raman_active": true, "kinetic_energy": "Ni 67%, S 26%"}, {"frequency_cm-1": 143, "symmetry": "E1 (⊥ c)", "relative_intensity": 73, "raman_active": true, "kinetic_energy": "S 47%, Gd 30%, Al 23%"}, {"frequency_cm-1": 149, "symmetry": "E2", "relative_intensity": null, "raman_active": true, "kinetic_energy": "S 53%, Al 29%"}, {"frequency_cm-1": 156, "symmetry": "A (∥ c)", "relative_intensity": 4, "raman_active": true, "kinetic_energy": "Gd 89%"}, {"frequency_cm-1": 160, "symmetry": "B", "relative_intensity": null, "raman_active": false, "kinetic_energy": "Ni 74%, S 22%"}, {"frequency_cm-1": 163, "symmetry": "A (∥ c)", "relative_intensity": 31, "raman_active": true, "kinetic_energy": "S 71%, Gd 20%"}, {"frequency_cm-1": 177, "symmetry": "B", "relative_intensity": null, "raman_active": false, "kinetic_energy": "S 96%"}, {"frequency_cm-1": 186, "symmetry": "A (∥ c)", "relative_intensity": 51, "raman_active": true, "kinetic_energy": "S 80%"}, {"frequency_cm-1": 192, "symmetry": "E2", "relative_intensity": null, "raman_active": true, "kinetic_energy": "S 82%"}, {"frequency_cm-1": 199, "symmetry": "E1 (⊥ c)", "relative_intensity": 11, "raman_active": true, "kinetic_energy": "S 87%"}, {"frequency_cm-1": 200, "symmetry": "A (∥ c)", "relative_intensity": 36, "raman_active": true, "kinetic_energy": "S 74%, Ni 16%"}, {"frequency_cm-1": 202, "symmetry": "E2", "relative_intensity": null, "raman_active": true, "kinetic_energy": "S 84%"}, {"frequency_cm-1": 210, "symmetry": "B", "relative_intensity": null, "raman_active": false, "kinetic_energy": "S 60%, Gd 18%, Al 18%"}, {"frequency_cm-1": 211, "symmetry": "E1 (⊥ c)", "relative_intensity": 100, "raman_active": true, "kinetic_energy": "S 76%, Ni 17%"}, {"frequency_cm-1": 228, "symmetry": "E1 (⊥ c)", "relative_intensity": 40, "raman_active": true, "kinetic_energy": "S 86%"}, {"frequency_cm-1": 231, "symmetry": "E2", "relative_intensity": null, "raman_active": true, "kinetic_energy": "S 96%"}, {"frequency_cm-1": 232, "symmetry": "A (∥ c)", "relative_intensity": 5, "raman_active": true, "kinetic_energy": "S 91%"}, {"frequency_cm-1": 241, "symmetry": "E1 (⊥ c)", "relative_intensity": 2, "raman_active": true, "kinetic_energy": "S 95%"}, {"frequency_cm-1": 244, "symmetry": "E2", "relative_intensity": null, "raman_active": true, "kinetic_energy": "S 92%"}, {"frequency_cm-1": 245, "symmetry": "B", "relative_intensity": null, "raman_active": false, "kinetic_energy": "S 89%"}, {"frequency_cm-1": 257, "symmetry": "E2", "relative_intensity": null, "raman_active": true, "kinetic_energy": "S 95%"}, {"frequency_cm-1": 257, "symmetry": "B", "relative_intensity": null, "raman_active": false, "kinetic_energy": "S 91%"}, {"frequency_cm-1": 267, "symmetry": "A (∥ c)", "relative_intensity": 11, "raman_active": true, "kinetic_energy": "S 80%, Al 19%"}, {"frequency_cm-1": 269, "symmetry": "E1 (⊥ c)", "relative_intensity": 77, "raman_active": true, "kinetic_energy": "S 91%"}, {"frequency_cm-1": 273, "symmetry": "B", "relative_intensity": null, "raman_active": false, "kinetic_energy": "S 91%"}, {"frequency_cm-1": 288, "symmetry": "A (∥ c)", "relative_intensity": 17, "raman_active": true, "kinetic_energy": "S 96%"}, {"frequency_cm-1": 290, "symmetry": "E2", "relative_intensity": null, "raman_active": true, "kinetic_energy": "S 98%"}, {"frequency_cm-1": 295, "symmetry": "E1 (⊥ c)", "relative_intensity": 2, "raman_active": true, "kinetic_energy": "S 94%"}, {"frequency_cm-1": 299, "symmetry": "B", "relative_intensity": null, "raman_active": false, "kinetic_energy": "S 95%"}, {"frequency_cm-1": 363, "symmetry": "A (∥ c)", "relative_intensity": 3, "raman_active": true, "kinetic_energy": "S 99%"}, {"frequency_cm-1": 365, "symmetry": "B", "relative_intensity": null, "raman_active": false, "kinetic_energy": "S 99%"}, {"frequency_cm-1": 441, "symmetry": "E1 (⊥ c)", "relative_intensity": 85, "raman_active": true, "kinetic_energy": "Al 56%, S 43%", "motion": "stretches Al–S"}, {"frequency_cm-1": 456, "symmetry": "E2", "relative_intensity": null, "raman_active": true, "kinetic_energy": "Al 57%, S 43%", "motion": "stretches Al–S"}, {"frequency_cm-1": 478, "symmetry": "A (∥ c)", "relative_intensity": 58, "raman_active": true, "kinetic_energy": "Al 60%, S 40%", "motion": "stretches Al–S"}, {"frequency_cm-1": 483, "symmetry": "B", "relative_intensity": null, "raman_active": false, "kinetic_energy": "Al 62%, S 38%", "motion": "stretches Al–S"}]}, "ground_state": {"method": "r²SCAN", "program": "dft", "energy_above_hull_meV_per_atom": 0, "magnetic_order": "antiferromagnetic"}, "notes_on_the_results": {"notes": ["Those differ slightly, which adds to the error of any difference between the runs, and can by itself fail a check.", "The field's k-mesh was a little too coarse. So HSE06's response is corrected by half of the change that PBEsol+U shows from that mesh to a converged one, since HSE06's electronic permittivity changed by about that share in our tests. Uncorrected, the mean electronic permittivity is 6.32. In our tests HSE06's electronic permittivity was 5% below the measured one in MnO, and 7 to 25% below PBEsol+U's in four oxides.", "The second strongest line, at 441 cm⁻¹, is 85% as strong as the strongest, so a small error could make them change places.", "The Born charges, as means over directions and each element's atoms, are 4.11 for Gd, 1.39 for Ni, 2.61 for Al and −2.33 for S. A line's dipole needn't follow from the mean Born charges, since their principal values run from 3.33 to 5.20 for Gd, from 0.93 to 2.30 for Ni and from −2.93 to −1.69 for S.", "The remaining notes are on the crystal's structure and ground state.", "Without a U, the gap in r²SCAN of a compound with moments on an open d shell can be several times too narrow."]}, "run_times": {"this_property": ["r²SCAN finite-difference Γ-point phonons with their ground state (48 atoms, 18 k-points, spin-polarised): 50 min on 16 vCPUs (AMD EPYC).", "r²SCAN single point with Berry-phase polarisation, 73 runs (48 atoms, 30 k-points, spin-polarised): 46 s to 2.9 min each on 16 vCPUs, summing to 2.3 h.", "HSE06 single point (48 atoms, 6 k-points, spin-polarised): 2.1 min on 16 vCPUs (AMD EPYC).", "HSE06 DFPT permittivity and Born charges with their ground state (48 atoms, 6 k-points, spin-polarised): 3.0 h on 32 vCPUs (AMD EPYC).", "PBEsol+U single point, 2 runs (48 atoms, spin-polarised): 21 s (12 k-points) and 41 s (40 k-points) on 16 vCPUs (AMD EPYC).", "PBEsol+U single point with band energies, 2 runs (48 atoms, 40 k-points, spin-polarised): 1.9 min (bands at 20 k-points) and 2.8 min (bands at 46 k-points) on 16 vCPUs.", "PBEsol+U DFPT permittivity and Born charges with their ground state (48 atoms, 6 k-points, spin-polarised): 20 min on 16 vCPUs (AMD EPYC).", "PBEsol+U DFPT permittivity and Born charges with their ground state (48 atoms, 30 k-points, further k-points of its own for the field's response, spin-polarised): 4.8 min on 16 vCPUs (AMD EPYC).", "Together these used 155 vCPU-hours."]}}